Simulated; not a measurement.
{"subject": "A step of wet etching: the Si–N bond of Si(OH)₂–NH in the ring Si(OH)₂NH(SiH₂NH)₂, attacked in water by water, with 3 further water molecules", "context": "The cluster is a free molecule that stands for one site of silicon nitride, with no lattice to hold it. The etchant is met in rinses and every aqueous bath. Clusters and etchants are crossed systematically, so this needn't be a workable etch, and one step's rate isn't a film's etch rate.", "cluster_smiles": "O[Si:1]1(O)N[SiH2]N[SiH2][NH:2]1", "etchant_smiles": "[OH2:3]", "numbered_atoms": "1 is the centre, 2 leaves it, and 3 or an atom like it attacks. Protons on N, O, S and halogens are free to move, so the names are of the starting forms.", "total_charge": 0, "method": {"search": "A learned potential (OrbMol-v2), with a correction for the solvent that we fitted to DFT, searched at random for the complexes, intermediates and saddles, with protons passing directly or by way of the other molecules. It kept only paths on which the named etchant breaks the named bond, though a water may bind the centre too, and which leave the cluster's other bonds whole. So an attack by another of the molecules, on another bond or on a capping group may be faster. Most of that search ran on a quicker network that we taught to copy the potential, which then refined the lowest. All structures are closed shells, so no path by way of radicals, or of the solid's own electrons and holes, was searched.", "structures_and_vibrations": "B3LYP-D4 in PySCF, in a C-PCM continuum of water with SMD's radii (but at least 2 Å for metals), then converged the lowest candidates, followed each saddle downhill to both its ends by relaxations in short steps, and gave the vibrations, by differences of its forces. Its basis is def2-SVP on H to F, and def2-TZVP on heavier atoms without the main groups' f functions, with diffuse functions on N, chalcogens and halogens. Every structure, vibration and energy here is from DFT or beyond. ", "energies": "Final energies are single points by PySCF, in the def2-TZVPD basis with density fitting, in SMD's continuum of water at 25 °C, with SMD18's radii for Br and I and at least 2 Å for each metal. Elements past Kr have def2's scalar-relativistic core potentials, and there is no other relativity, no spin–orbit coupling and no counterpoise correction. The second continuum is C-PCM, with 1.2 times the van der Waals radii (1.32 Å for H, and at least 2.4 Å for metals) and no surface tensions. The values in a vacuum are on the same structures. There most ions with two or more negative charges don't bind their last electrons, which only the basis holds in. CCSD(T) is a composite estimate of its basis limit in a vacuum, with ωB97M-V's solvation energy added: Hartree–Fock in quadruple zeta, MP2's correlation extrapolated from triple and quadruple zeta (both by PySCF), and Psi4's DLPNO-CCSD(T) less its local MP2 in triple zeta, with its normal cut-offs, but for a tight one on pairs and looser ones on triples. The bases are jun-cc-pV(n+d)Z for H, B to F and Al to Cl, cc-pwCVnZ for the d block, and aug-cc-pwCVnZ less its highest diffuse shell for the heavier p block, with core potentials from Cu on. The d block's outer cores and the heavier p block's d shells are correlated, and other cores are frozen. On 14 small reactions of ours, the local approximation was 0.014 eV (0.6% of their mean size) from canonical CCSD(T) on average, and at most 0.04 eV (3%), and bound every complex a little too weakly.", "charges_and_bond_orders": "Charges, Wiberg's bond orders (both in intrinsic atomic orbitals) and frontier levels are ωB97M-V's in SMD. Atoms are numbered by their lines in that point's own structure, and angles are in degrees.", "free_energies": "A free energy adds to each method's energy the zero-point and thermal terms of a rigid rotor and harmonic oscillator, with Grimme's free-rotor entropy for soft modes, at 1 mol/L. Each state is the lowest arrangement that was found for it, with no symmetry number or entropy of conformers, so values are for one bond. Changes of conformer and of hydrogen bonds, the moves of protons away from an intermediate's centre or within the reactants' and products' complexes, and a metal's uptake of water are all taken to be fast.", "barriers_and_rates": "The barrier is the largest rise in free energy along the path, from the separate reactants, their complex, or any intermediate that is reached before that rise's top. B3LYP-D4, with estimated thermal terms, judges which minima off the path are so reached. But where such a minimum seemed deep enough to raise the barrier, and its way in lay within about 30 kJ/mol of that top, ωB97M-V at 25 °C settles it for all methods. Every method's barrier is along the path that is lowest by ωB97M-V, which needn't be its own lowest. Rates are Eyring's, with no tunnelling or recrossing. The continuum is that of pure water at 25 °C at every temperature, which is a rough stand-in for a hot or concentrated bath, and its own entropy is counted in the energy. Bringing molecules together costs a gas's entropy here, so a barrier from the separate reactants probably grows too fast with temperature, by roughly 15 kJ/mol in 100 K, and these rates give no reliable activation energy."}, "known_errors": "These calculations missed their check against measurements, in every method. On 31 measured rates of molecules in water, ωB97M-V's barriers are 13 kJ/mol (17%) off on average, which is over a hundredfold in rate. It orders 49 of 53 clearly different pairs of molecules' rates rightly, but its differences are about as far off as the measured ones are large. Against 19 etch rates of Si, Ge and their compounds, each taken as one site's barrier, it's 27 kJ/mol (30%) off, and orders only 16 of 21 clear pairs rightly, so it doesn't predict selectivities. Its 22 activation energies are 30 kJ/mol (51%) too low on average. No molecule tested an oxidation, fluoride's attack on Si, or any bond of Si or Ge but Si–O, and nothing tested HfO₂, ZrO₂, a low-k film or any III–V compound but AlN. For Si–N bonds, ωB97M-V's barriers are 38 kJ/mol (40%) too low on average against six etch rates of silicon nitride, and they wrongly make it faster than silica in dilute HF. In our own tests, three new searches in place of the one, with an earlier and less thorough way of following them up, moved 102 barriers by 4 kJ/mol (6%) on average, 13 of them by over 10, and by at most 26. Converging and vibrating the structures again in a triple-zeta basis on every atom moved 21 smaller cases' barriers by 1.2 kJ/mol (1.4%) on average, and by at most 4. The forces leave out the grid's response. Adding it, on a finer grid, moved 34 structures' free energies by 0.3 kJ/mol on average (0.4% of a typical barrier), and by at most 3.", "separate_reactants": {"about": "The zero of every level is the cluster alone at 1 mol/L, and the etchant together with its waters at 13.8 mol/L, which is pure water's 55.3 shared among such clusters, each in the continuum.", "cluster": {"centre": "Si2", "centre's_charge": 1.85, "centre's_neighbours": [{"atoms": "Si2–N8", "group": "NH(Si), which leaves", "length_ang": 1.714, "bond_order": 0.77, "charge": -1.21, "hydrogen_bonds_accepted": 0}, {"atoms": "Si2–O1", "group": "OH", "length_ang": 1.651, "bond_order": 0.73, "charge": -0.91, "hydrogen_bonds_accepted": 0, "angle_from_the_leaving_atom": 110}, {"atoms": "Si2–O3", "group": "OH", "length_ang": 1.653, "bond_order": 0.73, "charge": -0.91, "hydrogen_bonds_accepted": 0, "angle_from_the_leaving_atom": 116}, {"atoms": "Si2–N4", "group": "NH(Si)", "length_ang": 1.709, "bond_order": 0.78, "charge": -1.21, "hydrogen_bonds_accepted": 0, "angle_from_the_leaving_atom": 106}], "highest_filled_eV": -9.532, "lowest_empty_eV": 0.694}, "etchant_with_its_waters": {"molecules": "4 H₂O", "highest_filled_eV": -11.552}}, "mechanism": "direct: no adduct of the new group was found to lie on the path", "lowest_path_found": [{"point": "the reactants' complex", "molecules": "Si₃H₉N₃O₂ + 4 H₂O", "free_energy_at_25_C_kJ_per_mol": {"ωB97M-V": 13.2, "PBE0-D3(BJ)": 6.9, "r²SCAN-D4": 6.9, "LC-ωPBE-D3(BJ)": 10.7, "ωB97M-V in C-PCM": 15.4}, "energy_without_thermal_terms_by_ωB97M-V_kJ_per_mol": -41.3, "centre": "Si2", "centre's_charge": 1.84, "centre's_neighbours": [{"atoms": "Si2–N8", "group": "NH(Si), which leaves", "length_ang": 1.713, "bond_order": 0.77, "charge": -1.21, "hydrogen_bonds_accepted": 0}, {"atoms": "Si2–O1", "group": "OH", "length_ang": 1.647, "bond_order": 0.73, "charge": -0.91, "hydrogen_bonds_accepted": 1, "angle_from_the_leaving_atom": 112}, {"atoms": "Si2–O3", "group": "OH", "length_ang": 1.65, "bond_order": 0.74, "charge": -0.91, "hydrogen_bonds_accepted": 0, "angle_from_the_leaving_atom": 114}, {"atoms": "Si2–N4", "group": "NH(Si)", "length_ang": 1.716, "bond_order": 0.77, "charge": -1.21, "hydrogen_bonds_accepted": 0, "angle_from_the_leaving_atom": 106}]}, {"point": "saddle 1", "what": "Between the two ends of its descents, Si2–O10 forms, Si2–N8 breaks, H14 moves from O11 to O3, H23 moves from O10 to O9 and H26 moves from O9 to O11.", "unstable_mode_per_cm": "195i", "that_mode_mostly_changes": ["Si2–N8"], "free_energy_at_25_C_kJ_per_mol": {"ωB97M-V": 93.6, "PBE0-D3(BJ)": 93.2, "r²SCAN-D4": 84.3, "LC-ωPBE-D3(BJ)": 94.7, "ωB97M-V in C-PCM": 101.7}, "energy_without_thermal_terms_by_ωB97M-V_kJ_per_mol": 42.1, "centre": "Si2", "centre's_charge": 1.81, "centre's_neighbours": [{"atoms": "Si2–N8", "group": "NH₂(Si), which leaves", "length_ang": 2.472, "bond_order": 0.18, "charge": -0.98, "hydrogen_bonds_accepted": 0}, {"atoms": "Si2–O1", "group": "OH", "length_ang": 1.655, "bond_order": 0.74, "charge": -0.91, "hydrogen_bonds_accepted": 0, "angle_from_the_leaving_atom": 79}, {"atoms": "Si2–O3", "group": "O", "length_ang": 1.576, "bond_order": 0.99, "charge": -1.06, "hydrogen_bonds_accepted": 2, "angle_from_the_leaving_atom": 87}, {"atoms": "Si2–N4", "group": "NH(Si)", "length_ang": 1.715, "bond_order": 0.74, "charge": -1.21, "hydrogen_bonds_accepted": 0, "angle_from_the_leaving_atom": 86}, {"atoms": "Si2–O10", "group": "OH₂", "length_ang": 1.884, "bond_order": 0.42, "charge": -0.7, "hydrogen_bonds_accepted": 0, "angle_from_the_leaving_atom": 171}], "other_changing_bonds": [{"atoms": "O9–H23", "length_ang": 1.508, "bond_order": 0.2}, {"atoms": "O10–H23", "length_ang": 1.038, "bond_order": 0.63}]}, {"point": "the products' complex", "molecules": "Si₃H₁₁N₃O₃ + 3 H₂O", "free_energy_at_25_C_kJ_per_mol": {"ωB97M-V": -23.1, "PBE0-D3(BJ)": -26.7, "r²SCAN-D4": -32.9, "LC-ωPBE-D3(BJ)": -20.4, "ωB97M-V in C-PCM": -26.3}, "energy_without_thermal_terms_by_ωB97M-V_kJ_per_mol": -78.9, "centre": "Si2", "centre's_charge": 1.88, "centre's_neighbours": [{"atoms": "Si2–N8", "group": "NH₂(Si), which leaves", "length_ang": 3.712, "bond_order": 0, "charge": -1.0, "hydrogen_bonds_accepted": 1}, {"atoms": "Si2–O1", "group": "OH", "length_ang": 1.638, "bond_order": 0.74, "charge": -0.92, "hydrogen_bonds_accepted": 1}, {"atoms": "Si2–O3", "group": "OH", "length_ang": 1.662, "bond_order": 0.69, "charge": -0.89, "hydrogen_bonds_accepted": 1}, {"atoms": "Si2–N4", "group": "NH(Si)", "length_ang": 1.709, "bond_order": 0.78, "charge": -1.2, "hydrogen_bonds_accepted": 0}, {"atoms": "Si2–O10", "group": "OH", "length_ang": 1.628, "bond_order": 0.79, "charge": -0.93, "hydrogen_bonds_accepted": 0}]}], "barrier": {"at_25_C_kJ_per_mol": {"ωB97M-V": 93.6, "PBE0-D3(BJ)": 93.2, "r²SCAN-D4": 84.3, "LC-ωPBE-D3(BJ)": 94.7, "ωB97M-V in C-PCM": 101.7}, "range_over_the_methods_kJ_per_mol": 17.4, "that_range_as_percent_of_ωB97M-V's_barrier": 19, "by_ωB97M-V_it_runs": "from the separate reactants to saddle 1", "its_parts_by_ωB97M-V_kJ_per_mol": {"energy_in_a_vacuum": 67.4, "the_continuum": -25.4, "zero_point_energy": 6.2, "thermal_enthalpy": -1.2, "minus_T_times_entropy": 46.5}, "the_same_rise_by_the_structures'_B3LYP-D4_kJ_per_mol": 93.2}, "rates": [{"celsius": 25, "barrier_by_ωB97M-V_kJ_per_mol": 93.6, "log10_of_the_rate_per_second_in_pure_water": {"ωB97M-V": -3.6, "PBE0-D3(BJ)": -3.5, "r²SCAN-D4": -2.0, "LC-ωPBE-D3(BJ)": -3.8, "ωB97M-V in C-PCM": -5.0}}, {"celsius": 80, "barrier_by_ωB97M-V_kJ_per_mol": 102.9, "log10_of_the_rate_per_second_in_pure_water": {"ωB97M-V": -2.3, "PBE0-D3(BJ)": -2.3, "r²SCAN-D4": -1.0, "LC-ωPBE-D3(BJ)": -2.5, "ωB97M-V in C-PCM": -3.5}}, {"celsius": 160, "barrier_by_ωB97M-V_kJ_per_mol": 116.6, "log10_of_the_rate_per_second_in_pure_water": {"ωB97M-V": -1.1, "PBE0-D3(BJ)": -1.1, "r²SCAN-D4": 0.0, "LC-ωPBE-D3(BJ)": -1.2, "ωB97M-V in C-PCM": -2.1}}], "net_reaction": {"about": "That bond's reaction with the neutral reagent, between separate molecules in the continuum with no explicit water, each at 1 mol/L but for water, which is pure. Against eight measured equilibria, ωB97M-V's net reactions are 28 kJ/mol (109%) too favourable for the four in which HF replaces a borate's OH, and 6 (47%) off on average for the rest.", "smiles": "O + O[Si]1(O)N[SiH2]N[SiH2]N1 >> N[SiH2]N[SiH2]N[Si](O)(O)O", "free_energy_at_25_C_kJ_per_mol": {"ωB97M-V": -29.1, "PBE0-D3(BJ)": -30.7, "r²SCAN-D4": -36.7, "LC-ωPBE-D3(BJ)": -25.5, "CCSD(T)": -25.2, "ωB97M-V in C-PCM": -32.7}, "energy_without_thermal_terms_by_ωB97M-V_kJ_per_mol": -65.5}, "other_saddles_or_held_points": {"about": "These are the structures' own B3LYP-D4 energies, with no thermal terms, above the reactants' complex. None is on the paths above.", "list": [{"between": ["the products' complex", "an adduct"], "is_a_saddle": true, "energy_kJ_per_mol": 27.0, "changing_bonds_ang": ["Si–N 2.33"]}, {"between": ["the reactants' complex", "an adduct"], "is_a_saddle": true, "energy_kJ_per_mol": 78.2, "changing_bonds_ang": ["Si–O 2.24"]}, {"between": ["the reactants' complex", "an adduct"], "is_a_saddle": true, "energy_kJ_per_mol": 83.9, "changing_bonds_ang": ["O–H 1.04", "Si–O 2.37", "O–H 1.49"]}, {"between": ["an adduct", "an adduct"], "is_a_saddle": true, "energy_kJ_per_mol": 84.2, "changing_bonds_ang": ["O–H 1.08", "O–H 1.26", "O–H 1.41", "O–H 1.17"]}, {"between": ["the products' complex", "an adduct"], "is_a_saddle": true, "energy_kJ_per_mol": 89.6, "changing_bonds_ang": ["Si–N 2.04", "O–H 1.08", "O–H 1.26", "O–H 1.41", "O–H 1.17"]}, {"between": ["an adduct", "an adduct"], "is_a_saddle": true, "energy_kJ_per_mol": 90.1, "changing_bonds_ang": ["O–H 1.20", "O–H 1.22"]}]}, "starts_in_the_search": 9552, "series": ["Si(OH)₂ in a ring of NH and SiH₂, in which what changes is the ring's size", "Si(OH)₂–NH in the ring Si(OH)₂NH(SiH₂NH)₂ with each etchant"], "structures_ang": {"the separate cluster": ["O 2.888 0.166 -0.061", "Si 1.326 0.661 0.145", "O 1.618 2.244 0.519", "N 0.466 -0.119 1.399", "Si -0.906 -1.169 1.276", "N -1.825 -0.669 -0.099", "Si -1.240 0.029 -1.561", "N 0.431 0.388 -1.290", "H 3.028 -0.765 -0.286", "H 0.852 2.788 0.754", "H 0.819 0.038 2.346", "H -0.475 -2.589 1.155", "H -1.737 -1.056 2.500", "H -2.838 -0.775 -0.021", "H -1.320 -0.876 -2.740", "H -2.066 1.223 -1.889", "H 0.979 0.482 -2.148"], "the reactants' complex": ["O -1.394 1.667 0.019", "Si -1.596 0.183 0.706", "O -3.229 0.172 0.941", "N -0.761 -0.026 2.191", "Si 0.817 -0.639 2.540", "N 1.247 -1.617 1.170", "Si 0.075 -2.327 0.093", "N -1.036 -1.071 -0.318", "O 2.375 0.447 -0.665", "O -1.235 1.649 -2.756", "O 1.072 2.646 0.230", "O 1.029 0.118 -3.049", "H -0.484 2.071 0.125", "H -3.628 -0.669 1.209", "H -1.259 0.337 3.007", "H 1.847 0.419 2.712", "H 0.758 -1.402 3.814", "H 2.122 -2.139 1.272", "H -0.608 -3.480 0.738", "H 0.754 -2.810 -1.132", "H -1.269 -0.991 -1.309", "H 0.182 0.625 -2.969", "H 2.043 -0.261 -0.072", "H -2.043 1.267 -3.129", "H -1.390 1.678 -1.783", "H 1.332 2.798 1.151", "H 1.612 1.864 -0.068", "H 1.909 0.298 -1.524", "H 0.758 -0.807 -3.144"], "saddle 1": ["O -0.331 -0.320 -2.715", "Si 0.033 -0.435 -1.105", "O -1.089 -0.624 -0.016", "N 1.557 0.173 -0.605", "Si 1.972 1.044 0.819", "N 0.829 2.315 1.079", "Si -0.664 2.704 0.318", "N -0.680 1.928 -1.244", "O 1.488 -3.107 0.944", "O 0.667 -2.200 -1.286", "O -0.490 -1.829 2.219", "O -3.592 0.086 -0.438", "H -0.041 -1.048 -3.284", "H -0.774 -1.359 1.368", "H 2.346 -0.063 -1.207", "H 2.015 0.180 2.032", "H 3.346 1.580 0.627", "H 1.042 2.900 1.892", "H -0.769 4.187 0.250", "H -1.867 2.212 1.032", "H -0.049 2.325 -1.942", "H -1.608 1.854 -1.666", "H 1.050 -2.591 -0.404", "H 0.035 -2.853 -1.633", "H 2.339 -2.722 1.206", "H 0.806 -2.690 1.544", "H -1.229 -2.408 2.457", "H -2.631 -0.161 -0.277", "H -3.710 0.922 0.035"], "the products' complex": ["O 0.582 0.651 0.804", "Si 0.059 0.964 -0.716", "O -1.425 0.221 -0.807", "N 1.041 0.321 -1.959", "Si 0.981 -1.232 -2.718", "N 0.969 -2.495 -1.536", "Si 1.961 -2.696 -0.143", "N 1.241 -1.943 1.266", "O -1.117 3.952 1.141", "O -0.029 2.578 -0.909", "O -1.181 1.702 2.701", "O -3.201 0.332 1.342", "H 1.817 0.914 -2.258", "H -1.918 0.292 -1.639", "H -1.177 3.214 1.802", "H 2.171 -1.270 -3.605", "H -0.240 -1.440 -3.535", "H 0.321 -3.262 -1.729", "H 2.175 -4.151 0.059", "H 3.256 -2.004 -0.336", "H 1.856 -1.906 2.084", "H 0.356 -2.358 1.570", "H -0.461 1.300 2.164", "H -1.981 1.237 2.363", "H -0.404 3.128 -0.168", "H -0.518 4.603 1.539", "H 0.834 -0.310 1.001", "H -3.357 -0.569 1.661", "H -2.610 0.227 0.562"]}, "run_times": ["search by a learned potential (OrbMol-v2) plus a model of solvation (29 atoms): 786 s on 32 vCPUs (AMD EPYC).", "convergence of saddles, with the descents to their ends, by B3LYP-D4 in C-PCM water, in PySCF, 9 runs (29 atoms): 381 to 4,100 s each on 8 vCPUs (AMD EPYC, Intel Xeon).", "relaxation of the lowest candidates by B3LYP-D4 in C-PCM water, in PySCF, 4 runs (17 to 29 atoms): 213 to 494 s each on 8 vCPUs (AMD EPYC, Intel Xeon).", "vibrations by B3LYP-D4 in C-PCM water, in PySCF, 3 runs (29 atoms): 577 to 793 s each on 32 vCPUs (AMD EPYC, Intel Xeon).", "def2-TZVPD single points in PySCF, in four functionals in SMD water, and in ωB97M-V also in C-PCM and a vacuum, 9 runs (29 atoms): 564 to 971 s each on 8 vCPUs (AMD EPYC, Intel Xeon).", "search by a learned potential (OrbMol-v2) plus a model of solvation, 3 runs (12 to 20 atoms): 175 to 287 s each on 16 vCPUs (AMD EPYC, Intel Xeon).", "vibrations by B3LYP-D4 in C-PCM water, in PySCF, 2 runs (17 to 20 atoms): 211 to 323 s each on 16 vCPUs (AMD EPYC).", "relaxation of the lowest candidates by B3LYP-D4 in C-PCM water, in PySCF, 2 runs (3 to 12 atoms): 17 to 133 s each on 4 vCPUs (AMD EPYC).", "vibrations by B3LYP-D4 in C-PCM water, in PySCF, 2 runs (3 to 12 atoms): 7 to 235 s each on 4 vCPUs (AMD EPYC, Intel Xeon).", "search by a learned potential (OrbMol-v2) plus a model of solvation (3 atoms): 10 s on 4 vCPUs (AMD EPYC).", "def2-TZVPD single points in PySCF, in four functionals in SMD water, and in ωB97M-V also in C-PCM and a vacuum, 4 runs (3 to 20 atoms): 18 to 407 s each on 4 vCPUs (AMD EPYC)."]}